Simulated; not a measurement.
{"formula": "Ag2CdI2Br2", "space_group": "Pmn2_1", "property": "orbital make-up of the electronic states", "method": {"name": "r²SCAN+rVV10, with Löwdin's projections of the states", "program": "our DFT code", "known_error": "In our tests on 61 crystals, our DFT code and VASP agreed within 0.05 eV on a centre and 1 point on a share nine times in ten, but another choice of orbitals often changes a share by 10 to 60% of itself, and typically moves a centre by 0.1 eV, or by 0.3 for an early metal's d and 0.7 for a metal's p."}, "notes": ["Our DFT code projects the states on free atoms' orbitals, made orthogonal by Löwdin's method, and our own script averages over energy, so counts and shares are approximate.", "A shell's centre is the mean energy of the middle 80% of its filled states, over all its element's atoms, and its marks are the means around their 10% and 90% points. Its count includes its share of the bonds, so a formally empty shell has one too.", "In our tests against measurement (in arXiv:1505.05245 and arXiv:2007.11150), r²SCAN put the d states of Zn and Cd 1.6 to 3.2 eV too high.", "Energies are from the valence-band top, and states are counted down to −12 eV, or −17 for Cd 4d, I 5p and Br 4p. A shell may have gaps between its marks, so its centre is a mean and needn't be a level. Weight in a distant band can pull a mark far out, and the centre too.", "The shares of the highest filled and the lowest empty state are means over any states that are degenerate with them. Those within 0.3 eV can differ, since a flatter band nearby can outweigh that state.", "These states are calculated without spin–orbit coupling, which would split Br 4p and I 5p.", "The remaining notes are on the crystal's structure and ground state.", "r²SCAN+rVV10 puts Cu's and Ag's filled d levels too high, so such a compound's gap is typically 1 to 2 eV too narrow, and can close.", "With spin–orbit coupling a gap in r²SCAN+rVV10 is usually too narrow, so it needn't be nearer the real one than the gap without."], "caution": "Some of these results are doubtful; see the notes after them.", "structure": {"cell": {"a": 8.938, "b": 7.37, "c": 7.172}, "sites": [["Ag", "4b", 0.2492, 0.1738, 0], ["Cd", "2a", 0, 0.6707, 0.024], ["I", "2a", 0, 0.3225, 0.1814], ["I", "2a", 0, 0.6392, 0.6358], ["Br", "4b", 0.2524, 0.8244, 0.1258]], "relaxed_in": "r²SCAN+rVV10", "starting_structure": "a calculated one, made by putting other elements into a structure from the Materials Project or the Crystallography Open Database and relaxing it with the learned potential PET-OMat"}, "values": {"filled_shells": {"Ag 4d": {"electrons_per_atom": 9.9, "centre_eV": -2.53, "lower_mark_eV": -3.7, "upper_mark_eV": -0.9}, "Cd 4d": {"electrons_per_atom": 10.0, "centre_eV": -8.18, "lower_mark_eV": -8.2, "upper_mark_eV": -8.1}, "I 5p": {"electrons_per_atom": 5.5, "centre_eV": -2.07, "lower_mark_eV": -3.9, "upper_mark_eV": -0.5}, "Br 4p": {"electrons_per_atom": 5.6, "centre_eV": -2.63, "lower_mark_eV": -4.1, "upper_mark_eV": -0.8}}, "shares_within_0.3_eV_of_the_valence_band_top_percent": {"I 5p": 56, "Ag 4d": 30, "Br 4p": 13, "the rest": 1}, "shares_within_0.3_eV_of_the_conduction_band_bottom_percent": {"I 5p": 11, "Br 4p": 8, "the rest": 81}, "shares_of_the_highest_filled_state_percent": {"I 5p": 55, "Ag 4d": 29, "Br 4p": 16, "Cd 4d": 1, "the rest": 1}, "shares_of_the_lowest_empty_state_percent": {"I 5p": 8, "Br 4p": 6, "the rest": 86}}, "ground_state": {"method": "r²SCAN+rVV10", "program": "our DFT code", "energy_above_hull_meV_per_atom": 77, "magnetic_order": "none"}, "notes_on_the_results": {"notes": ["The rest of the states lies in shells that aren't named, such as most elements' outer s, or in no orbital, as between the atoms. At the conduction-band bottom it is so large that the named shells are a poor description. Most metals' empty p shells aren't projected on, so their neighbours' counts and shares take in part of that weight."]}, "run_times": {"this_property": ["Our DFT code, r²SCAN+rVV10 single point with density of states (14 atoms, 48 k-points, 448-point k-mesh for the density of states): 85 s on 16 vCPUs (Intel Xeon)."]}}